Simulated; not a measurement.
{"formula": "Ba6Pd3O", "space_group": "Cmc2_1", "property": "magnetic ground state among collinear orders", "method": {"name": "r²SCAN", "program": "dft", "known_error": "On metals with no moment on V to Ni or in an f shell in our tests, it told rightly whether a magnet has a net moment or is an antiferromagnet in 4 of 7, gave moments to 7 of 18 that have no magnetic order, and made weak magnets' moments several times too large. Its competing phases and elements may have used any of our builds. Put on one zero, their energies agreed within 0.13 meV per atom in nine of ten, but about one magnetic run in fifty ended in another state."}, "caution": "Some of these results are doubtful; see the notes after them.", "values": {"magnetic_order": "ferromagnetic", "kind_of_order_is_decided_in_this_method": false, "net_moment_μB_per_formula_unit": 0.85, "magnetisation_T": 0.027, "spin_polarisation_at_fermi_level_percent": -14}, "structure": {"cell": {"a": 12.457, "b": 15.743, "c": 7.571}, "sites": [["Ba", "4a", 0, 0.0506, 0], ["Ba", "4a", 0, 0.2143, 0.4591], ["Ba", "8b", 0.1544, 0.2676, 0.9713], ["Ba", "8b", 0.1636, 0.4779, 0.4622], ["Pd", "4a", 0, 0.3903, 0.7384], ["Pd", "8b", 0.1767, 0.1051, 0.6886], ["O", "4a", 0, 0.197, 0.1271]], "relaxed_in": "r²SCAN", "starting_structure": "a calculated one from the Alexandria database"}, "ground_state": {"method": "r²SCAN", "program": "dft", "energy_above_hull_meV_per_atom": 58}, "notes_on_the_results": {"notes": ["The polarisation is averaged over about 0.1 eV, and is negative since it favours the minority spin.", "The magnetic order is undecided, since a rougher run with opposed spins, which are slight within the atomic spheres, ended near or below parallel spins and wasn't followed up. The values are for the lowest of the other states. The moment lies between the atoms. DFT often gives a metal weak moments that the real one lacks, so this one's may not be real.", "No state is clearly lower than this one, of those found from seven collinear starts. One rougher run, whose opposed spins are slight within the atomic spheres, ended 1.8 meV per magnetic atom below parallel spins, and isn't counted among the other states. The atoms that count as magnetic here are 2/3 of the Ba and all of the O."]}}